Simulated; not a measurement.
{"formula": "HfIrGe", "space_group": "P-62m", "property": "plasma frequency and Fermi velocity", "method": {"name": "r²SCAN", "program": "The DFT code and BoltzTraP2 26.3.1", "known_error": "In our tests on 28 metals, its plasma frequencies missed the measured ones by 13% in the median and were mostly too high, most of all in the magnets Fe and FeSn, at 1.7 and 2.6 times the measured."}, "notes": ["BoltzTraP2 interpolated the bands from 288 irreducible k-points. The sums over the Fermi surface are at 300 K, without spin–orbit coupling. The plasma frequency is Drude's, unscreened. All electrons are taken to have one mean free path λ, which isn't calculated. Correlations that make electrons heavier are left out."], "caution": "The crystal's structure or ground state is in some doubt; see the notes after the results.", "structure": {"cell": {"a": 6.522, "c": 3.998}, "sites": [["Hf", "3f", 0.4264, 0, 0], ["Ir", "3g", 0.7528, 0, 0.5], ["Ge", "1a", 0, 0, 0], ["Ge", "2d", "1/3", "2/3", 0.5]], "relaxed_in": "r²SCAN", "starting_structure": "a calculated one from the Alexandria database"}, "values": {"plasma_frequency_eV": 2.63, "rms_fermi_velocity_1e5_m_per_s": 2.89, "resistivity_times_mean_free_path_1e-16_ohm_m2": 22.9, "lowest_plasma_frequency_eV": 2.09, "highest_plasma_frequency_eV": 3.46, "resistivity_times_mean_free_path_along_best_axis_1e-16_ohm_m2": 15.0, "resistivity_times_mean_free_path_along_worst_axis_1e-16_ohm_m2": 31.0}, "ground_state": {"method": "r²SCAN", "program": "dft", "energy_above_hull_meV_per_atom": 9, "magnetic_order": "none"}, "notes_on_the_results": {"notes": ["The plasma frequency is 2.09 eV in the ab plane and 3.46 along c, with a root mean square of 2.63. On their own k-mesh, these sums have 0.52 states per eV and atom at the Fermi level.", "The resistivity times λ is 31.0 × 10⁻¹⁶ Ω m² in the ab plane and 15.0 along c, with a harmonic mean of 22.9.", "The remaining notes are on the crystal's structure and ground state.", "The crystal lies 9 meV per atom above another structure of this formula, one from the Materials Project in space group Pnma."]}, "run_times": {"this_property": ["r²SCAN single point with band energies, 2 runs (9 atoms, 360 k-points): 55 s (bands at 56 k-points) and 79 s (bands at 126 k-points) on 4 vCPUs (Intel Xeon).", "r²SCAN single point with band energies, 3 runs (9 atoms, 360 k-points): from 30 s to 51 s (both of those: bands at 320 k-points) on 16 vCPUs (Intel Xeon), summing to 2.0 min.", "BoltzTraP2, band interpolation and Boltzmann transport, 3 runs (9 atoms): from 5 s (4 bands, 56 irreducible k-points) to 6 s (5 bands, 126 irreducible k-points) on 4 vCPUs, summing to 16 s.", "Together these used 42 vCPU-minutes."]}}